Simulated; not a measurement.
{"formula": "Ti3Fe2Be", "space_group": "P4/mmm", "property": "orbital make-up of the electronic states", "method": {"name": "r²SCAN, with Löwdin's projections of the states", "program": "our DFT code", "known_error": "In our tests on 61 crystals, our DFT code and VASP agreed within 0.05 eV on a centre and 1 point on a share nine times in ten, but another choice of orbitals often changes a share by 10 to 60% of itself, and typically moves a centre by 0.1 eV, or by 0.3 for an early metal's d and 0.7 for a metal's p."}, "notes": ["Our DFT code projects the states on free atoms' orbitals, made orthogonal by Löwdin's method, and our own script averages over energy, so counts and shares are approximate.", "A shell's centre is the mean energy of the middle 80% of its filled states, over all its element's atoms, and its marks are the means around their 10% and 90% points. Its count includes its share of the bonds, so a formally empty shell has one too.", "Energies are from the Fermi level, and states are counted down to −12 eV, or −17 for Ti 3d. A shell may have gaps between its marks, so its centre is a mean and needn't be a level. Weight in a distant band can pull a mark far out, and the centre too.", "Densities of states are of both spins, and are converged to about 5%, except beside narrow peaks and in dips. Those at the Fermi level are averaged over about 0.1 eV, so beside a steep edge they take in its tail.", "The rest of the states lies in shells that aren't named, such as most elements' outer s, or in no orbital, as between the atoms. Most metals' empty p shells aren't projected on, so their neighbours' counts and shares take in part of that weight.", "The remaining notes are on the crystal's structure and ground state.", "r²SCAN puts the magnetic metals Cr, Fe and Co too low in energy beside many of their compounds, so one that has been made can seem unstable, most of all where that element is among its competing phases."], "values": {"filled_shells": {"Ti 3d": {"electrons_per_atom": 2.9, "centre_eV": -2.25, "lower_mark_eV": -3.9, "upper_mark_eV": -0.7}, "Fe 3d": {"electrons_per_atom": 6.9, "centre_eV": -2.13, "lower_mark_eV": -3.4, "upper_mark_eV": -1.2}}, "states_at_the_fermi_level_per_eV_per_atom": 0.15, "mean_states_per_eV_per_atom_in_ranges_from_the_fermi_level": {"−1.5 to 0 eV": 0.74, "−0.3 to 0 eV": 0.17, "0 to 0.3 eV": 0.21, "0 to 1.5 eV": 1.26}, "shares_at_the_fermi_level_percent": {"Ti 3d": 56, "Fe 3d": 17, "the rest": 27}, "states_at_the_fermi_level_per_eV_per_atom_of_its_element": {"Ti 3d": 0.16, "Fe 3d": 0.074}}, "structure": {"cell": {"a": 2.944, "c": 8.749}, "sites": [["Ti", "1a", 0, 0, 0], ["Ti", "2g", 0, 0, 0.3341], ["Fe", "2h", 0.5, 0.5, 0.1689], ["Be", "1d", 0.5, 0.5, 0.5]], "relaxed_in": "r²SCAN", "starting_structure": "a calculated one from the Alexandria database"}, "ground_state": {"method": "r²SCAN", "program": "our DFT code", "energy_above_hull_meV_per_atom": 6, "magnetic_order": "none"}, "notes_on_the_results": {"notes": ["Within 1.5 eV of the Fermi level the density of states, per eV and atom and averaged over about 0.1 eV, is highest (2.16) at +0.95 eV. Within 1.5 eV of the Fermi level it is lowest (0.11) at −0.05 eV."]}, "run_times": {"this_property": ["Our DFT code, r²SCAN single point with density of states (6 atoms, 576 k-points, 3,872-point k-mesh for the density of states): 39 s on 4 vCPUs (Intel Xeon)."]}}